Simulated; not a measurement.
{"formula": "YRh2Si2", "space_group": "P4/nmm", "property": "electric field gradients and quadrupole couplings", "method": {"name": "r²SCAN", "program": "dft", "known_error": "In our tests on 74 crystals, 83 quadrupole couplings of various elements lay typically 10% from the measured ones, and within 25% four times in five, though small ones can be far off."}, "caution": "Some of these results are doubtful; see the notes after them.", "values": {"sites": null}, "structure": {"origin_choice": 2, "cell": {"a": 4.1, "c": 9.757}, "sites": [["Y", "2c", 0.25, 0.25, 0.2558], ["Rh", "2a", 0.75, 0.25, 0], ["Rh", "2c", 0.25, 0.25, 0.6279], ["Si", "2b", 0.75, 0.25, 0.5], ["Si", "2c", 0.25, 0.25, 0.8707]], "relaxed_in": "r²SCAN", "starting_structure": "a calculated one from the Alexandria database"}, "ground_state": {"method": "r²SCAN", "program": "dft", "energy_above_hull_meV_per_atom": 67, "magnetic_order": "none"}, "notes_on_the_results": {"notes": ["The gradients are for atoms at rest. Vzz is the tensor's principal value of largest size, in 10²¹ V/m², and η its asymmetry. A site's number counts its element's sites in the structure's order. None is given as a value, since a gradient at Rh didn't settle.", "At Rh1, Vzz = +2.46 along c and η = 0.", "The gradient at Rh2 didn't settle, since its Vzz of about +0.41 changes by 0.21 on a coarser mesh of k-points.", "By Löwdin's projections, Rh1's d orbitals hold 8.39 electrons, and dxy + dx²−y² − (dxz + dyz)/2 − dz² is −0.18, with z along the axis of Vzz. These counts move charge from anions to cations, so they compare only between sites with like neighbours, and to about 0.03 electron. A positive imbalance makes Vzz more positive, but uneven p orbitals, which aren't counted, often outweigh it.", "Vzz at other sites: Y +2.98, Si1 −2.38, Si2 −1.79.", "At another element's site that isn't called unsure, a coarser mesh of k-points may change the gradient by up to a quarter, or by 0.04 × 10²¹ V/m² where it is small.", "The remaining notes are on the crystal's structure and ground state.", "The crystal lies 67 meV per atom above another structure of this formula, a measured one (COD 1539353) in space group I4/mmm."]}, "run_times": {"this_property": ["r²SCAN single point with electric field gradients (10 atoms, 2,352 k-points): 18 s on 16 vCPUs (Intel Xeon).", "r²SCAN single point with electric field gradients (10 atoms, 1,152 k-points): 28 s on 4 vCPUs (Intel Xeon).", "r²SCAN single point (10 atoms, 576 k-points): 37 s on 4 vCPUs (Intel Xeon).", "Together these used 9.1 vCPU-minutes."]}}